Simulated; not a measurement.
{"formula": "SrSO4", "space_group": "P6_422", "property": "effective masses", "method": {"name": "r²SCAN without spin–orbit coupling or phonons, as the bare bands' conductivity masses, averaged over each edge's carriers at 300 K", "program": "The DFT code and BoltzTraP2 26.3.1", "known_error": "We have no test on bands as narrow as its holes', whose masses depend strongly on the functional, and whose real carriers often hop as small polarons, while in our tests the electrons' masses of 12 semiconductors were 8% off HSE06's."}, "notes": ["A carrier's mass is the harmonic mean over directions.", "The distance to the next band is the least at one k-point, among the states within 0.1 eV of the edge.", "A density-of-states mass gives the effective density of states at 300 K, and can lie under the conductivity mass where a band isn't parabolic.", "The remaining notes are on the crystal's structure and ground state.", "The gap in r²SCAN is typically 20 to 30% too narrow, by our tests."], "values": {"electron_mass_mₑ": 0.63, "electron_masses_by_direction_mₑ": {"in the ab plane": 0.62, "along c": 0.64}, "electron_density_of_states_mass_mₑ": 0.62, "effective_density_of_conduction_states_at_300_K_per_cm3": 1.2e+19, "conduction_bottom_at": "Γ", "distance_to_the_next_conduction_band_eV": 1.9, "hole_mass_mₑ": 6.7, "hole_masses_by_direction_mₑ": {"in the ab plane": 7.8, "along c": 5.2}, "hole_density_of_states_mass_mₑ": 5.5, "effective_density_of_valence_states_at_300_K_per_cm3": 3.2e+20, "valence_top_at": "Γ", "distance_to_the_next_valence_band_eV": 0.07}, "structure": {"cell": {"a": 7.32, "c": 6.513}, "sites": [["Sr", "3c", 0.5, 0, 0], ["S", "3d", 0.5, 0, 0.5], ["O", "12k", 0.1317, 0.4503, 0.6977]], "relaxed_in": "r²SCAN", "starting_structure": "a guess, made by putting other elements into another crystal's structure, and relaxing or resizing it with learned potentials"}, "ground_state": {"method": "r²SCAN", "program": "dft", "energy_above_hull_meV_per_atom": 21, "magnetic_order": "none"}, "notes_on_the_results": {"notes": ["The remaining notes are on the crystal's structure and ground state.", "The crystal lies 21 meV per atom above another structure of this formula, one built by analogy with a form of SrSeO₄, in space group P2_1/c.", "Another structure of this formula, a measured one (COD 9004483) in space group Pnma, lies 19 meV per atom below the crystal."]}, "run_times": {"this_property": ["r²SCAN single point with band energies, 2 runs (18 atoms, 4×4×4 k-mesh): 22 s (bands at 26 k-points) and 23 s (bands at 28 k-points) on 4 vCPUs (AMD EPYC).", "r²SCAN single point with band energies, 3 runs (18 atoms, 4×4×4 k-mesh): from 14 s (bands at 64 k-points) to 30 s (bands at 320 k-points) on 16 vCPUs (AMD EPYC), summing to 69 s.", "BoltzTraP2, band interpolation and Boltzmann transport (18 atoms, 10 bands, 94 irreducible k-points): 7 s on 4 vCPUs (AMD EPYC).", "Together these used 22 vCPU-minutes."]}}